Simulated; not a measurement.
{"title": "HCl splitting its H–Cl bond, from starts over YCl and O, on bare bixbyite Y₂O₃(111) (after 1 HCl)", "sort": "a cation's further halogenation", "process": "chemical etching, by neutral molecules or atoms in a vacuum, with no ions, light or solvent", "equation": "*YCl + HCl(g) → *YCl–Cl + H (on 1 O)", "notation": "A star marks an atom that is bound to the rest of the solid, a dot a dangling bond, and (g) one molecule or atom in the gas. A cation is written with every halogen that touches it, shared ones included, and without its other anions, so that isn't its valence.", "surface": "bare bixbyite Y₂O₃(111). The surface had already been through *Y + *O + HCl(g) → *Y–Cl + *O–H. Each earlier step gave the lowest such product that a search found, whatever its barrier.", "molecules": ["HCl, hydrogen chloride"], "series": [{"series": "A molecule parts over two of the surface's atoms (the etchant: HCl; the proton's relay: none; the earlier steps: 1 × HCl on one cation; the atoms to which its halves are drawn: a cation and O)", "what_changes": "the surface and its site", "here": "bare bixbyite Y₂O₃(111); Y and O"}, {"series": "A molecule parts over two of the surface's atoms (the etchant: HCl; the proton's relay: none; the surface: bare bixbyite Y₂O₃(111); the atoms to which its halves are drawn: Y and O; the earlier steps' gas: HCl)", "what_changes": "the number of earlier steps on that atom", "here": "1"}, {"series": "A molecule parts over two of the surface's atoms (the etchant: HX; the proton's relay: none; the surface: bare bixbyite Y₂O₃(111); the earlier steps: 1 × HX on one Y; the atoms to which its halves are drawn: Y and O)", "what_changes": "the halogen X", "here": "Cl"}], "method": {"slab": "The slab was cut from the bulk crystal, with 3 trilayers, of which the lowest is held. Its back is bare and relaxed. For this record DFT relaxed all but the 40 held atoms of the slab's 122 (Y₄₈HO₇₂Cl), in a periodic cell of 14.97 by 14.97 Å at 120° (1.94 nm²) that is 25 Å high. The cell's sides and the held atoms' places were set beforehand, with our DFT code, another plane-wave PAW code.", "dft": "Plane-wave PAW DFT in VASP 6.6.1, with a cutoff of 500 eV, the Γ point alone, Gaussian smearing of 0.01 eV and a dipole correction. Each gas is one molecule in a box, at the same cutoff. The PAW datasets are VASP's Cl_h, H_GW, O_GW_new and Y_sv, whose projectors are applied in real space on slabs. Structures were converged on r²SCAN+rVV10's own forces, to 0.03 eV/Å unless a doubt says otherwise, by our optimiser, in which a learned potential only chooses the next point. A few later relaxations took BFGS steps instead. Each energy is then a single point from a fresh start, with its total moment held at a whole number. Where a closed shell on a slab had orbitals that polarise easily, or a narrow gap, a start with opposed moments was tried too, and a triplet if that won, if the gap was narrow or, in r²SCAN+rVV10, if one atom had filled and empty levels close together. A molecule with a small gap was tried at other total moments. Other methods began from r²SCAN+rVV10's moments, and on a slab kept an open shell's total. The lowest state is given, and that search can miss a lower one. The values in HSE06-D3(BJ), rev-vdW-DF2 and RPBE are such single points on r²SCAN+rVV10's structures, and not those methods' own minima or saddles. RPBE has no dispersion term, so can put a state that dispersion binds, as it does a large adsorbed molecule, far too high. Short launches in RPBE start each run, seed its spins, and print the charges of r²SCAN+rVV10's orbitals, which they then hold still. Their energies and forces, of which VASP can warn, aren't used. HSE06's exact exchange is on VASP's coarser grid (PRECFOCK = Fast), which by an estimate puts about 1% of such cases off by 0.02 to 0.05 eV, or over 10% of a small value.", "search": "Paths were searched with the potential PET-MAD (PET-MAD-S 1.6, learned from r²SCAN without spin), with D3(BJ) added. From 4 choices of reacting atoms it relaxed 80 poses with the bonds half made, tried to climb from 3 of them to saddles, and drove the bonds from 10 other starts, and found 8 paths, repeats included. One of the lowest paths was then tried in DFT. A lower path, or another reaction altogether, may exist. Any barrier between the gas and the path's start wasn't searched for in DFT. Beside those counts, a second search from 23 new starts, with another learned potential, offered DFT one further path. DFT also relaxed an adsorbed form that was built from a like step's. That gave the adsorbed complex.", "zero_point_terms": "They are harmonic, from the vibrations of 12 atoms at and around the reacting bonds, with all the others held. DFT's are from central differences of 0.03 Å, which soften the turning of an X–H, so that a free H₂'s or HF's reads up to about 200i cm⁻¹. "}, "known_errors": ["This sort of step hasn't been checked against measurements. Where 17 saddles from the same search were set against experiments, mostly for small molecules on silicon and metals, r²SCAN+rVV10's energy from the gas was off by 0.38 eV on average (70% of their mean size), and too low in 16. These checks, and any counts of repeated searches, are from calculations in our DFT code, another code. The quickest 26 of 28 steps that were searched afresh in both codes had the same sort of outcome, though in one a search found only a part of the path. Their r²SCAN+rVV10 barriers and other energies differed by a mean 0.018 eV (under 2%), and by at most 0.05 eV but for two reaction energies (0.13 and 0.28 eV), whose searches probably found different products. The other 2 weren't compared.", "In a random 44 steps with a whole barrier, a harder search from another seed moved that by a mean 0.04 eV (3%), and lowered no highest saddle by over 0.05 eV, but in two it found only a barrier 0.3 or 0.5 eV (5 or 48%) higher. Of eight with a partial or stray path, it lowered one by 1.05 eV (75% of those barriers' mean). Of 11 with no barrier, it gave a saddle in one. ", "Energies are electronic ones, extrapolated to no smearing, with no zero-point, thermal or entropy terms and no spin–orbit coupling. They hold for this slab and coverage, and the slab's size wasn't varied for this case.", "A surface that earlier steps prepared may not be in its lowest form. "], "reacting_bonds": {"mechanism_searched": "The molecule's Cl goes to Y. Its H is drawn towards O, but may end elsewhere.", "site_and_mechanism": "over two bonded atoms", "bonds_to_form": ["Y103–Cl123"], "bonds_to_break": ["Cl123–H124"], "pairs_that_the_search_drew_together": ["O115–H124"], "bonds_free_to_break_or_stay": ["Y103–O115"]}, "outcome": "No barrier was found along this path. DFT followed it downhill to the reacted state. It starts 0.26 eV below the reactants apart, with the gas's nearest atom 2.6 Å from one of the surface's. The gas can also stay whole, as the adsorbed complex, and the barrier from that is unknown.", "values": [{"quantity": "barrier from the path's start to its end", "definition": "No saddle was found, in r²SCAN+rVV10. The other methods didn't test that.", "eV": {"r²SCAN+rVV10": 0.0}}, {"quantity": "adsorption energy", "definition": "The energy of the adsorbed complex less that of the reactants apart. It's negative where the gas binds, before it reacts. Only places near the reacting sites were searched.", "eV": {"r²SCAN+rVV10": -0.69, "HSE06-D3(BJ)": -0.7, "rev-vdW-DF2": -0.62, "RPBE": -0.18}, "agreement": "The slab's 3 methods with dispersion agree on the sign, and span 0.08 eV, or 12% of r²SCAN+rVV10's value. RPBE, without dispersion, has the same sign as r²SCAN+rVV10.", "zero_point_term_to_add_eV": {"r²SCAN+rVV10": 0.03}}, {"quantity": "reaction energy", "definition": "The energy of the path's end less that of the reactants apart. It's negative where the step releases energy. The product is the minimum in which this path ends, and may not be the lowest.", "eV": {"r²SCAN+rVV10": -1.65, "HSE06-D3(BJ)": -1.75, "rev-vdW-DF2": -1.45, "RPBE": -0.99}, "agreement": "The slab's 3 methods with dispersion agree on the sign, and span 0.30 eV, or 18% of r²SCAN+rVV10's value. RPBE, without dispersion, has the same sign as r²SCAN+rVV10.", "zero_point_term_to_add_eV": {"r²SCAN+rVV10": 0.14}}], "states": {"about": "All of these are r²SCAN+rVV10's, unless a key names another method. An atom's number is its place in the cell, and a bonded neighbour is any atom within about 1.3 times the sum of the covalent radii, which at a saddle can be a mere contact. Energies count from the surface before the step, with any arriving gas far away. Stiff vibrations are the harmonic ones above 1300 cm⁻¹, of the atoms around the reacting bonds alone. A slab's gap and edges are those of the whole thin slab at its k-points, surface states and underside included, so they aren't the material's own. Where a molecule has no bound empty level, its LUMO is a state of its box. The dipole is the whole cell's, and is positive where its positive end is on top. Bader's charges are from VASP's smooth valence density, in basins that critic2 found, and in tests lay up to 0.23 e from those of our DFT code (about 6% of Si's, and 10% of H's). ", "in_order": [{"state": "the surface before the step", "is": "a minimum", "lengths_Å": {"Y103–O115": 2.21}, "stiff_vibrations_per_cm": [3811], "bonded_neighbours_Å": {"Y103": "O88 2.18, O115 2.21, O83 2.24, O85 2.25, O118 2.42, Cl121 2.86", "O115": "Y106 2.18, Y103 2.21, Y98 2.23"}, "bader_charges_e": {"Y103": 2.21, "O115": -1.45}, "gap_eV": {"r²SCAN+rVV10": 3.52, "HSE06-D3(BJ)": 4.38}, "band_edges_from_the_vacuum_eV": {"r²SCAN+rVV10": {"highest_filled": -5.76, "lowest_empty": -2.25}, "HSE06-D3(BJ)": {"highest_filled": -6.44, "lowest_empty": -2.06}}, "dipole_e_Å": -0.08}, {"state": "the arriving gas", "is": "a molecule of HCl", "lengths_Å": {"Cl123–H124": 1.28}, "stiff_vibrations_per_cm": [2979], "bonded_neighbours_Å": {"Cl123": "H124 1.28", "H124": "Cl123 1.28"}, "bader_charges_e": {"Cl123": -0.3, "H124": 0.3}, "homo_lumo_gap_eV": {"r²SCAN+rVV10": 7.79, "HSE06-D3(BJ)": 8.3}}, {"state": "the adsorbed complex", "is": "a minimum off the path, the lowest that was found with the gas whole, which may lie at another site", "energy_eV": -0.69, "lengths_Å": {"Cl123–H124": 1.35, "Cl123–Y96": 3.12, "H124–Cl121": 1.98}, "stiff_vibrations_per_cm": [2066, 3810], "bonded_neighbours_Å": {"Y96": "O113 2.20, O70 2.23, O90 2.23, O92 2.24, O84 2.25, Cl123 3.12", "Cl121": "Y99 2.97, Y103 3.02, Y97 3.11", "Cl123": "H124 1.35, Y96 3.12", "H124": "Cl123 1.35"}, "bader_charges_e": {"Y96": 2.17, "Cl121": -0.77, "Cl123": -0.48, "H124": 0.4, "sum over the atoms from the gas": -0.08}, "gap_eV": {"r²SCAN+rVV10": 3.52, "HSE06-D3(BJ)": 4.39}, "dipole_e_Å": -0.08, "other_bonds_since_the_reactants": "Y96–Cl123 formed"}, {"state": "the path's start", "is": "no minimum, but the point from which DFT's free relaxation began, as the potential's search placed it", "energy_eV": -0.26, "lengths_Å": {"Y103–Cl123": 4.35, "Cl123–H124": 1.29, "O115–H124": 2.64, "Y103–O115": 2.22}}, {"state": "the path's end", "is": "a minimum", "energy_eV": -1.65, "lengths_Å": {"Y103–Cl123": 2.75, "Cl123–H124": 2.12, "O115–H124": 0.98, "Y103–O115": 2.46}, "stiff_vibrations_per_cm": [3409, 3648], "bonded_neighbours_Å": {"Y103": "O88 2.23, O85 2.23, O83 2.27, O118 2.43, O115 2.46, Cl123 2.75, Cl121 2.94", "O115": "H124 0.98, Y106 2.26, Y98 2.34, Y103 2.46", "Cl123": "Y103 2.75", "H124": "O115 0.98"}, "bader_charges_e": {"Y103": 2.21, "O115": -1.46, "Cl123": -0.78, "H124": 0.66, "sum over the atoms from the gas": -0.12}, "gap_eV": {"r²SCAN+rVV10": 3.54, "HSE06-D3(BJ)": 4.4}, "dipole_e_Å": -0.69}]}, "structures": {"about": "Positions in Å of the reacting groups and the atoms that hold them, with the vacuum along +z. The minima and saddles are r²SCAN+rVV10's. The slab is periodic in its plane, so two bonded atoms may be printed a cell apart.", "the path's start": "O83 13.14 0.88 12.05; O85 11.22 -1.81 12.23; O88 9.52 0.81 12.33; Y98 13.31 3.09 13.03; Y103 11.39 0.18 13.26; Y106 9.35 3.01 13.23; O115 11.35 2.32 13.86; O118 13.20 -1.06 14.26; Cl121 9.48 -1.14 14.92; Cl123 11.74 1.15 17.49; H124 11.59 1.89 16.45", "the path's end": "O83 13.09 0.92 12.11; O85 11.21 -1.79 12.26; O88 9.55 0.86 12.41; Y98 13.42 3.13 12.97; Y103 11.40 0.12 13.40; Y106 9.22 3.05 13.19; O115 11.32 2.54 13.84; O118 13.29 -1.18 14.20; Cl121 9.32 -1.34 14.89; Cl123 11.87 0.72 16.03; H124 11.48 2.40 14.79"}, "run_times": ["search for the lowest product with the learned potential PET-MAD and D3(BJ), 2 runs (122 to 124 atoms): 343 to 450 s each on 16 vCPUs (AMD EPYC, Intel Xeon).", "r²SCAN+rVV10 relaxation in VASP, with the learned potential PET-MAD choosing the steps (120 atoms): 1,203 s on 16 vCPUs (AMD EPYC).", "r²SCAN+rVV10 single point in VASP, after a rough start in RPBE, 11 runs (120 to 124 atoms): 427 to 903 s each on 32 vCPUs (AMD EPYC, Intel Xeon).", "r²SCAN+rVV10 relaxation of a molecule in VASP, with the learned potential PET-MAD choosing the steps (2 atoms): 57 s on 8 vCPUs (AMD EPYC).", "r²SCAN+rVV10 single point of a molecule in VASP, after a rough start in RPBE (2 atoms): 91 s on 8 vCPUs (AMD EPYC).", "r²SCAN+rVV10 relaxation in VASP, with the learned potential PET-MAD choosing the steps, 7 runs (122 to 124 atoms): 705 to 2,716 s each on 32 vCPUs (AMD EPYC, Intel Xeon).", "relaxations with the learned potential PET-MAD and D3(BJ) (122 atoms): 162 s on 8 vCPUs (AMD EPYC).", "search for the step's paths with the learned potential PET-MAD and D3(BJ) (124 atoms): 3,981 s on 16 vCPUs (AMD EPYC).", "starts for a second search with the learned potential PET-MAD and D3(BJ) (124 atoms): 289 s on 8 vCPUs (AMD EPYC).", "searches for saddles and their ends with a learned potential, and not DFT (124 atoms): 58 s on one shared H100.", "single points on a second search's paths with the learned potential PET-MAD and D3(BJ) (124 atoms): 49 s on 4 vCPUs (AMD EPYC).", "r²SCAN+rVV10 search for saddles and their ends in VASP, with the learned potential PET-MAD choosing the steps (124 atoms): 2,203 s on 32 vCPUs (AMD EPYC).", "r²SCAN+rVV10 relaxation in VASP, by BFGS steps (124 atoms): 2,956 s on 32 vCPUs (AMD EPYC).", "rev-vdW-DF2 single point of a molecule in VASP, after a rough start in RPBE (2 atoms): 48 s on 8 vCPUs (AMD EPYC).", "RPBE single point of a molecule in VASP, after a rough start in RPBE (2 atoms): 26 s on 8 vCPUs (AMD EPYC).", "HSE06-D3(BJ) single point of a molecule in VASP, after a rough start in RPBE (2 atoms): 37 s on 8 vCPUs (AMD EPYC).", "rev-vdW-DF2 single point in VASP, after a rough start in RPBE, 3 runs (122 to 124 atoms): 391 to 623 s each on 16 vCPUs (AMD EPYC, Intel Xeon).", "RPBE single point in VASP, after a rough start in RPBE, 3 runs (122 to 124 atoms): 437 to 873 s each on 16 vCPUs (AMD EPYC, Intel Xeon).", "HSE06-D3(BJ) single point in VASP, after a rough start in RPBE, 3 runs (122 to 124 atoms): 1,651 to 2,332 s each on 32 vCPUs (AMD EPYC, Intel Xeon).", "r²SCAN+rVV10 force constants by finite differences in VASP, 3 runs (122 to 124 atoms): 9,126 to 15,509 s each on 32 vCPUs (AMD EPYC, Intel Xeon).", "r²SCAN+rVV10 force constants by finite differences in VASP (2 atoms): 359 s on 8 vCPUs (AMD EPYC)."]}